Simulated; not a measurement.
{"formula": "Pt2AuZn4", "space_group": "Cmmm", "property": "electric field gradients and quadrupole couplings", "method": {"name": "r²SCAN", "program": "dft", "known_error": "These runs use's own PAW data, which differ from the ground state's."}, "notes": ["The gradients are for atoms at rest. Vzz is the tensor's principal value of largest size. A coupling is the size of eQVzz/h, for the isotope's tabulated quadrupole moment Q (Stone, IAEA, INDC(NDS)-0833, 2021). A site's number counts its element's sites in the structure's order.", "Spin–orbit coupling is left out, which can move the gradients at and beside Pt and Au. In our tests it moved some heavy elements' by next to nothing, and Bi's in Bi₂Se₃ by over half.", "We haven't compared a gradient at Pt with measurement, so the known error doesn't cover it."], "caution": "Some of these results are doubtful; see the notes after them.", "values": {"sites": {"Pt": {"Vzz_1e21_V_per_m2": -11.5, "asymmetry": 0.22}, "Au": {"Vzz_1e21_V_per_m2": 30.6, "asymmetry": 0.09, "Vzz_axis": "along a", "isotope": "197Au", "quadrupole_coupling_size_MHz": 404, "highest_NQR_line_MHz": 203}, "Zn1": {"Vzz_1e21_V_per_m2": 8.82, "asymmetry": 0.45, "isotope": "67Zn", "quadrupole_coupling_size_MHz": 26.0, "highest_NQR_line_MHz": 7.53}, "Zn2": {"Vzz_1e21_V_per_m2": 7.87, "asymmetry": 0.58, "isotope": "67Zn", "quadrupole_coupling_size_MHz": 23.2, "highest_NQR_line_MHz": 6.59}}}, "structure": {"cell": {"a": 5.696, "b": 8.853, "c": 4.392}, "sites": [["Pt", "4i", 0, 0.2594, 0], ["Au", "2c", 0.5, 0, 0.5], ["Zn", "4f", 0.25, 0.25, 0.5], ["Zn", "4g", 0.223, 0, 0]], "relaxed_in": "r²SCAN", "starting_structure": "a calculated one from the Alexandria database"}, "ground_state": {"method": "r²SCAN", "program": "dft", "energy_above_hull_meV_per_atom": 13, "magnetic_order": "none"}, "notes_on_the_results": {"notes": ["By Löwdin's projections in the DFT code, Au's d orbitals hold 9.80 electrons, and dxy + dx²−y² − (dxz + dyz)/2 − dz² is −0.02, with z along the axis of Vzz. These counts move charge from anions to cations, so they compare only between sites with like neighbours, and to about 0.03 electron. A positive imbalance makes Vzz more positive, but uneven p orbitals, which aren't counted, often outweigh it.", "The gradient at Pt is what is left of large parts that cancel.", "The gradient at Au is less sure than the known error says. Those of linear gold(I) were 11 to 38% too small, and those of square-planar gold(III) up to 1.9 mm/s off, most of all where the measured one is near zero.", "At Pt, Zn1 and Zn2, a coarser mesh of k-points may change the gradient by up to a quarter, or by 0.04 × 10²¹ V/m² where it is small."]}, "run_times": {"this_property": ["r²SCAN single point with electric field gradients (7 atoms, 3,840 k-points): 1.9 min on 4 vCPUs (Intel Xeon).", "r²SCAN single point with electric field gradients on a coarser k-mesh as a check (7 atoms, 1,728 k-points): 40 s on 4 vCPUs (Intel Xeon).", "r²SCAN single point (7 atoms, 768 k-points): 25 s on 4 vCPUs (AMD EPYC).", "Together these used 12 vCPU-minutes."]}}